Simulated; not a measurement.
{"formula": "AuOF", "space_group": "R-3", "property": "refractive index and optical absorption", "method": {"name": "r²SCAN by independent particles, moved to HSE06's gap, without excitons, local fields, phonons or spin–orbit coupling", "program": "dft", "known_error": "In our tests on 54 crystals with direct gaps over 1.2 eV, it missed the refractive index measured below the gap by 3% on average, while Abbe numbers were about a quarter too high, and absorption near the edge was often only half the measured."}, "notes": ["If p, d or f levels of Au form a band edge, spin–orbit coupling mixes them, which can brighten a weak or forbidden transition, though not one that parity forbids.", "If this gap lies between the filled and the empty d levels of Au, excitations within that shell can absorb light far below it.", "The onsets share the error of HSE06's gap. In our one test on a compound with trivalent Cu, Ag or Au, the mixed-valent AgO, HSE06's gap was a few tenths of an eV narrower than the measured one, though it often overstates other metals' gaps between d levels.", "Coordinates of k are in the reciprocal axes of the conventional cell.", "The remaining notes are on the crystal's structure and ground state.", "In our tests on compounds of Rh, Ir, Pd, Pt or Au with oxygen or a halogen, the gap in r²SCAN was typically 30 to 50% narrower than HSE06's, which may itself be too wide."], "values": {"refractive_index_at_long_wavelengths": 2.01, "electronic_permittivity": 4.03, "refractive_index_at_589_nm": 2.1, "refractive_index_at_589_nm_by_polarisation": {"across c": 2.09, "along c": 2.11}, "birefringence_at_long_wavelengths": 0.036, "birefringence_at_589_nm": 0.026, "abbe_number": 14, "onset_of_direct_absorption_at_1_per_μm_eV": 3.36, "onset_above_band_gap_eV": 0.13, "onset_of_direct_absorption_at_10_per_μm_eV": 4.05, "direct_absorption_at_589_nm_per_μm": 0, "efficiency_of_an_ideal_solar_cell_0.5_μm_thick_by_direct_absorption_percent": 1.8}, "structure": {"cell": {"a": 13.35, "c": 6.239}, "sites": [["Au", "18f", 0.0537, 0.4658, 0.1795], ["O", "18f", 0.0054, 0.5837, 0.1201], ["F", "18f", 0.0725, 0.2136, 0.7899]], "relaxed_in": "r²SCAN", "starting_structure": "a guess, made by putting other elements into another crystal's structure, and relaxing or resizing it with learned potentials"}, "ground_state": {"method": "r²SCAN", "program": "dft", "energy_above_hull_meV_per_atom": 0, "magnetic_order": "none"}, "notes_on_the_results": {"notes": ["Every transition is moved up by 1.35 eV, which makes the least direct gap 3.34 eV, as in HSE06. The band gap in HSE06 is 3.23 eV, and without phonons nothing is absorbed between the two.", "The transition across r²SCAN's least direct gap, at a point near k = (0.04, 0.94, 0.03), is weak: its Kane energy 2|p|²/m is 0.03 eV, as a mean over polarisations (0.04 across c and 0.00 along c). That is summed over the 2 transitions within about 0.03 eV of the lowest. The first transition at that point whose mean Kane energy is 1 eV or more lies 2.60 eV higher.", "The polarisations' onsets lie close together: their spread, from where one reaches 1 per μm to where all do, is 0.03 eV.", "Up to 10 eV, the mean ε₂, smoothed, has peaks of 5.3 at 4.5 eV, 3.7 at 5.6 eV, 4.0 at 6.3 eV and 3.8 at 7.0 eV.", "In hindsight, the test on AgO probably shows no error of HSE06's."]}, "run_times": {"this_property": ["HSE06 single point with band energies (18 atoms, 32 k-points, bands at 2 k-points): 39 s on 16 vCPUs (AMD EPYC).", "r²SCAN single point with independent-particle optics, 2 runs (18 atoms, 80 k-points): 27 s (1 k-point for the optics, 28 empty bands) and 20 min (64 empty bands) on 4 vCPUs (AMD EPYC).", "Together these used 92 vCPU-minutes."]}}